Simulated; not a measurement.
{"formula": "Cu3Au4Ga", "space_group": "Pmma", "property": "Mössbauer parameters", "of": {"nucleus": "197Au"}, "method": {"name": "r²SCAN", "program": "dft", "known_error": "Those of linear gold(I) were 11 to 38% too small, and those of square-planar gold(III) up to 1.9 mm/s off, most of all where the measured one is near zero."}, "notes": ["Spin–orbit coupling is left out, which can move the gradients at and beside Au. In our tests it moved some heavy elements' by next to nothing, and Bi's in Bi₂Se₃ by over half.", "Where the asymmetry is near 1, the signs and Vzz's axis say little."], "caution": "Some of these results are doubtful; see the notes after them.", "structure": {"cell": {"a": 8.94, "b": 5.895, "c": 4.538}, "sites": [["Cu", "2a", 0, 0, 0], ["Cu", "2e", 0.25, 0, 0.4076], ["Cu", "2f", 0.25, 0.5, 0.4087], ["Au", "4h", 0, 0.2473, 0.5], ["Au", "4k", 0.25, 0.2473, 0.916], ["Ga", "2b", 0, 0.5, 0]], "relaxed_in": "r²SCAN", "starting_structure": "a calculated one from the Alexandria database"}, "values": {"sites": {"Au1": {"isomer_shift_mm_per_s": null, "quadrupole_splitting_mm_per_s": 0.69, "Vzz_1e21_V_per_m2": 6.48, "asymmetry": 0.02, "Vzz_axis": "at 43° to its shortest bond (to Cu)"}, "Au2": {"isomer_shift_mm_per_s": null, "quadrupole_splitting_mm_per_s": 0.29, "Vzz_1e21_V_per_m2": 2.41, "asymmetry": 0.93, "Vzz_axis": "along a"}}}, "ground_state": {"method": "r²SCAN", "program": "dft", "energy_above_hull_meV_per_atom": 20, "magnetic_order": "none"}, "notes_on_the_results": {"notes": ["The parameters are for atoms at rest. Velocities are for the γ ray of 77.3 keV. The splitting has the sign of eQVzz, for the ground level's tabulated quadrupole moment Q of +547 mb (Stone, IAEA, INDC(NDS)-0833, 2021). A site's number counts its element's sites in the structure's order.", "At Au1 the isomer shift comes out as +1.59 mm/s.", "At Au2 the isomer shift comes out as +1.51 mm/s.", "At Au2, a coarser mesh of k-points changes the quadrupole splitting by 0.05 mm/s.", "By Löwdin's projections in the DFT code, Au1's d orbitals hold 9.72 electrons, and dxy + dx²−y² − (dxz + dyz)/2 − dz² is +0.01, with z along the axis of Vzz; Au2's d orbitals hold 9.71 electrons, and dxy + dx²−y² − (dxz + dyz)/2 − dz² is +0.03, with z along the axis of Vzz. These counts move charge from anions to cations, so they compare only between sites with like neighbours, and to about 0.03 electron. A positive imbalance makes Vzz more positive, but uneven p orbitals, which aren't counted, often outweigh it.", "The isomer shift is against a source in Pt, from the density at the nucleus by a straight line that is fitted to the measured shifts of 12 sites. It misses those by nearly a fifth of their range, so the shift isn't given as a value."]}, "run_times": {"this_property": ["r²SCAN single point with electric field gradients (16 atoms, 800 k-points): 2.3 min on 4 vCPUs (Intel Xeon).", "r²SCAN single point with electric field gradients on a coarser k-mesh as a check (16 atoms, 378 k-points): 47 s on 4 vCPUs (Intel Xeon).", "r²SCAN single point (16 atoms, 378 k-points): 36 s on 16 vCPUs (Intel Xeon).", "Together these used 22 vCPU-minutes."]}}